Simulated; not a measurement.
{"formula": "Ag7ScF12", "space_group": "R-3", "property": "plasma frequency and Fermi velocity", "method": {"name": "r²SCAN", "program": "The DFT code and BoltzTraP2 26.3.1", "known_error": "In our tests on 28 metals, its plasma frequencies missed the measured ones by 13% in the median and were mostly too high, most of all in the magnets Fe and FeSn, at 1.7 and 2.6 times the measured."}, "notes": ["BoltzTraP2 interpolated the bands from 7346 irreducible k-points. The sums over the Fermi surface are at 300 K, without spin–orbit coupling. The plasma frequency is Drude's, unscreened. All electrons are taken to have one mean free path λ, which isn't calculated. Correlations that make electrons heavier are left out.", "These are the figures of the magnetic order that is given, and can change much with that order.", "The remaining notes are on the crystal's structure and ground state.", "Without a U, r²SCAN can turn an insulating oxide or halide with moments into a metal.", "r²SCAN can give a metal moments that are too large, or that the real one lacks, and can choose the wrong order."], "caution": "The crystal's structure or ground state is in some doubt; see the notes after the results.", "values": {"plasma_frequency_eV": 0.64, "rms_fermi_velocity_1e5_m_per_s": 1.1, "resistivity_times_mean_free_path_1e-16_ohm_m2": 147, "lowest_plasma_frequency_eV": 0.23, "highest_plasma_frequency_eV": 0.77, "resistivity_times_mean_free_path_along_best_axis_1e-16_ohm_m2": 104, "resistivity_times_mean_free_path_along_worst_axis_1e-16_ohm_m2": 806, "spin_polarisation_of_current_percent": -100}, "structure": {"cell": {"a": 10.234, "c": 9.767}, "sites": [["Ag", "3a", 0, 0, 0], ["Ag", "18f", 0.0595, 0.4361, 0.8291], ["Sc", "3b", 0, 0, 0.5], ["F", "18f", 0.0348, 0.1811, 0.388], ["F", "18f", 0.1412, 0.6837, 0.774]], "relaxed_in": "r²SCAN", "starting_structure": "a calculated one from the Alexandria database"}, "ground_state": {"method": "r²SCAN", "program": "dft", "energy_above_hull_meV_per_atom": 28, "magnetic_order": "ferromagnetic", "kind_of_order_is_decided_in_this_method": false}, "notes_on_the_results": {"notes": ["The plasma frequency is 0.77 eV in the ab plane and 0.23 along c, with a root mean square of 0.64.", "The resistivity times λ is 104 × 10⁻¹⁶ Ω m² in the ab plane and 806 along c, with a harmonic mean of 147.", "The mean plasma frequency is 0.01 eV for the majority spin and 0.64 eV for the minority spin, which add in squares. In these sums the two spins have 0.00 and 0.19 states per eV and atom. With one relaxation time, the current's spin polarisation is 100%, in favour of the minority spin.", "The remaining notes are on the crystal's structure and ground state.", "The crystal's relaxation moved far from the starting structure.", "The magnetic order is undecided, since the lowest states are too close to rank with confidence.", "The Ag ions lie on a symmetry axis and, by a rough count from the net moment, may have their d level partly filled, and no run started from a Jahn–Teller distortion that alternates from ion to ion. So r²SCAN could have missed a gap that needs such a distortion, or an order of the orbitals or charges.", "The ground state's Fermi level lies about 0.3 eV below a gap of about 1.5 eV, with 2 holes between them for every 20 atoms."]}, "run_times": {"this_property": ["r²SCAN single point with band energies, 41 runs (20 atoms, 320 k-points, spin-polarised): from 28 s (bands at 50 k-points) to 96 s (bands at 350 k-points) on 16 vCPUs, summing to 48 min.", "BoltzTraP2, band interpolation and Boltzmann transport, 5 runs (20 atoms, 9 bands): from 4 s (376 irreducible k-points) to 31 s (2,446 irreducible k-points) on 4 vCPUs, summing to 56 s.", "BoltzTraP2, band interpolation and Boltzmann transport (20 atoms, 9 bands, 7,346 irreducible k-points): 2.2 min on 32 vCPUs (AMD EPYC).", "Together these used 14 vCPU-hours."]}}